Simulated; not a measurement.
{"material": "amorphous Si₆₄Ge₃₆ oxide", "nominal_atomic_percent": {"Ge": 12.0, "O": 66.67, "Si": 21.33}, "how_its_cells_were_made": "The learned potential PET-MAD-S 1.6 cooled 6 melts of about 100 atoms (starting temperature 3900 to 4500 K) at 87 to 99 K/ps, with its pressure corrected to DFT's, to 45% of their starting temperature, and then to 300 K in a few ps. VASP, in r²SCAN+rVV10 without spin, then relaxed each glass's atoms and volume at 0 K. Springs kept the hot anions from pairing. So fast a quench leaves more disorder than a real glass has, and the composition may really crystallise or unmix.", "cell": "Number 5 of 6. One cell's values scatter about the glass's.", "atoms_in_the_cell": {"Ge": 12, "O": 66, "Si": 21}, "structure": {"method": "A learned potential's quench, last relaxed in r²SCAN+rVV10 by our DFT code.", "cubic_cell_side_angstrom": 11.609, "positions_angstrom": {"Ge": [[4.8, 1.53, 4.52], [3.67, 3.19, 8.98], [1.92, 5.27, 4.5], [2.55, 11.05, 3.87], [4.53, 4.13, 6.19], [6.57, 7.52, 9.94], [7.18, 0.2, 6.2], [3.58, 6.01, 10.49], [11.2, 7.19, 1.03], [3.28, 8.1, 4.67], [10.07, 8.61, 8.74], [9.85, 3.03, 10.73]], "O": [[9.49, 3.65, 0.78], [4.58, 2.44, 10.26], [4.58, 3.0, 7.5], [0.61, 8.39, 0.27], [0.29, 2.4, 3.73], [3.12, 5.13, 0.33], [6.17, 1.94, 0.68], [11.2, 9.77, 8.1], [1.78, 1.45, 10.9], [10.25, 0.62, 2.85], [2.48, 7.36, 10.29], [2.92, 4.7, 5.81], [3.17, 10.84, 2.26], [3.49, 4.92, 9.15], [9.53, 0.01, 8.97], [10.46, 7.88, 2.45], [3.08, 7.65, 1.19], [6.31, 8.26, 8.37], [9.87, 6.62, 0.09], [5.58, 0.51, 5.72], [10.15, 1.22, 11.35], [1.09, 1.0, 1.7], [2.77, 9.73, 4.99], [3.48, 2.19, 1.09], [5.54, 1.18, 3.02], [4.38, 8.27, 3.36], [9.12, 9.89, 3.57], [5.06, 3.21, 4.79], [2.12, 2.54, 8.6], [8.88, 8.42, 7.49], [0.29, 4.73, 4.86], [6.98, 7.73, 5.92], [8.81, 9.44, 1.09], [2.53, 4.77, 2.93], [0.7, 5.94, 1.49], [9.42, 9.2, 10.23], [7.94, 11.26, 10.96], [1.22, 3.5, 0.98], [4.37, 7.42, 5.83], [7.17, 10.24, 6.83], [1.9, 7.04, 4.49], [5.7, 6.86, 1.62], [0.84, 11.35, 3.91], [10.55, 6.99, 9.16], [7.76, 2.73, 2.65], [6.12, 6.12, 4.07], [7.83, 7.73, 2.9], [9.85, 4.16, 3.31], [2.72, 9.83, 11.43], [8.57, 0.46, 4.84], [4.99, 9.4, 1.11], [6.9, 8.83, 11.01], [3.17, 0.95, 4.53], [0.54, 0.53, 8.76], [7.73, 0.19, 2.28], [9.66, 4.61, 9.93], [8.41, 2.21, 9.96], [11.43, 2.92, 9.84], [5.2, 6.64, 10.53], [4.49, 0.1, 11.6], [8.12, 1.46, 6.96], [10.58, 0.39, 6.64], [7.75, 5.24, 2.1], [10.05, 2.77, 5.51], [5.71, 5.36, 6.51], [7.98, 6.53, 9.82]], "Si": [[8.93, 11.45, 3.28], [8.73, 3.94, 2.14], [7.33, 8.65, 7.18], [1.92, 4.89, 1.41], [2.19, 8.32, 11.58], [6.82, 1.54, 2.11], [5.8, 6.69, 5.56], [0.98, 1.87, 9.55], [0.21, 0.95, 3.03], [8.98, 0.74, 10.34], [10.92, 3.55, 4.33], [1.88, 2.04, 0.77], [9.53, 6.16, 10.16], [6.87, 6.45, 2.67], [4.56, 8.0, 1.79], [9.48, 1.39, 6.04], [4.68, 1.7, 0.09], [8.24, 9.69, 11.21], [10.89, 11.38, 8.14], [3.83, 10.5, 0.81], [9.05, 8.67, 2.48]]}}, "density": {"method": "The volume that VASP's r²SCAN+rVV10 gave after the learned potential's quench.", "known_error": "It was 4% from the measured density (root mean square) in 45 oxide glasses and dense films.", "g_per_cm3": 2.67}, "thermal_conductivity": {"method": "Calculated by the harmonic theory of Allen and Feldman, in r²SCAN+rVV10 without spin, by our plane-wave PAW DFT code. That relaxed the cell's atoms again at its volume, to 0.003 eV/Å, and found its force constants by perturbation theory, at 500 eV and Γ. They were interpolated to 4×4×4 wavevectors, with the long-ranged forces of the Born charges. A mode's diffusivity sums its couplings to the others by the heat flux, and we gave that sum's delta function a Gaussian's standard deviation of 1.4 meV, which is four spacings of the lower half of the modes. The modes have Bose–Einstein statistics, and the structure is frozen at every temperature. Anharmonicity, the long free paths of sound waves, any electrons' heat and a film's interfaces are left out.", "known_error": "It usually reads low, and it failed its check on films. For about 55 bulk oxide glasses at room temperature, it gave a median 0.8 of the measured value, and 0.65 to 1.1 for eight in ten. About a quarter of those were measured as diffusivities, which we multiplied by our own heat capacities. For 19 oxide and nitride films the median was 0.8 too, but that range was 0.5 to 1.6, and it predicted the changes between one laboratory's films no better than assuming none. In–Zn and In–Ga–Zn oxides read 0.45 to 0.75, and no oxide of Hf or Zr could be checked. Other temperatures are nearly unchecked, and the cold values can be much lower still, as Si₃N₄'s was at 100 K.", "at_300_k_w_per_m_k": 0.715, "along_x_y_and_z_at_300_k_w_per_m_k": [0.711, 0.905, 0.527], "by_temperature_w_per_m_k": {"100 K": 0.422, "150 K": 0.546, "200 K": 0.623, "250 K": 0.675, "300 K": 0.715, "400 K": 0.769, "500 K": 0.803, "600 K": 0.826}}, "dielectric_response": {"method": "Perturbation theory in r²SCAN+rVV10 by our DFT code, on a shifted 2×2×2 mesh, with the ions' part from the harmonic modes at Γ. One soft mode can dominate that part in a cell.", "known_error": "These weren't themselves checked against measurements. In 356 oxide cells both constants were a median 2% above those of a method in VASP, whose static constant erred by about 25% against measured oxides. That one was 1.6 to 1.8 times too high for five of nine films with much La or Zr, and only 0.4 to 0.6 of the four highest measured constants, those of Nb₂O₅, SrTa₂O₆, LaLuO₃ and a bismuth borate.", "electronic_dielectric_constant": 2.25, "static_dielectric_constant": 4.3, "mean_born_charges_e": {"Ge": 3.24, "O": -1.61, "Si": 3.2}}, "run_times": ["r²SCAN+rVV10 relaxation, perturbation theory with a field and Allen–Feldman sums in our DFT code (99 atoms): 493 s on 16 vCPUs (AMD EPYC)."]}